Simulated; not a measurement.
{"formula": "C13H14F2N6O2", "space_group": "P-1", "property": "Bader charges", "method": {"name": "r²SCAN+rVV10, with Bader's analysis of the density", "program": "our DFT code", "known_error": "In our tests on over 100 crystals, our DFT code's and VASP's mean charges of an element differed by 0.01 e in the median, and by about 0.3 e at most, in perchlorates, where our DFT code's match a calculation with all the electrons."}, "notes": ["Sites are numbered by element in the order of the structure's list, and are given only where an element's atoms differ by 0.05 e or more.", "A Bader charge is not an oxidation state: in a salt it's usually smaller, and in an alloy it also counts how the atoms share the space.", "Our own script averages the atoms' charges, and gives any maximum of the density on a bond between two like atoms of a non-metal or metalloid to those atoms.", "The remaining notes are on the crystal's structure and ground state.", "In a crystal of molecules, the gap in r²SCAN+rVV10 was typically 35 to 45% narrower than by G₀W₀ in our tests."], "values": {"mean_charges_e": {"C": 0.51, "H": 0.22, "O": -1.24, "N": -0.97, "F": -0.69}, "charges_of_unlike_sites_e": {"C1": 0.49, "C2": 1.06, "C3": 0.0, "C4": 0.01, "C5": 0.01, "C6": 0.62, "C7": 0.35, "C8": 1.09, "C9": 0.04, "C10": 0.45, "C11": 0.33, "C12": 1.07, "C13": 1.04, "H1": 0.06, "H2": 0.64, "H3": 0.62, "H4": 0.62, "H5": 0.14, "H6": 0.18, "H7": 0.14, "H8": 0.07, "H9": 0.1, "H10": 0.12, "H11": 0.07, "H12": 0.13, "H13": 0.14, "H14": 0.1, "O1": -1.28, "O2": -1.2, "N1": -1.28, "N2": -0.9, "N3": -1.28, "N4": -0.89, "N5": -0.75, "N6": -0.73}, "mean_basin_volumes_Å3": {"C": 8.9, "H": 5.1, "O": 17.2, "N": 13.9, "F": 15.6}}, "structure": {"cell": {"a": 5.495, "b": 11.53, "c": 11.8, "alpha": 71.16, "beta": 78.07, "gamma": 85.63}, "sites": [["C", "2i", 0.0496, 0.3239, 0.0931], ["C", "2i", 0.0549, 0.9616, 0.6794], ["C", "2i", 0.0896, 0.6927, 0.0796], ["C", "2i", 0.1094, 0.2293, 0.8996], ["C", "2i", 0.1218, 0.6451, 0.983], ["C", "2i", 0.1485, 0.1809, 0.7914], ["C", "2i", 0.1645, 0.0395, 0.8387], ["C", "2i", 0.2293, 0.4465, 0.5966], ["C", "2i", 0.252, 0.2481, 0.0761], ["C", "2i", 0.2764, 0.2036, 0.9788], ["C", "2i", 0.3867, 0.2369, 0.7005], ["C", "2i", 0.4266, 0.5462, 0.6682], ["C", "2i", 0.4116, 0.8961, 0.6211], ["H", "2i", -0.0163, 0.0079, 0.8951], ["H", "2i", 0.0172, 0.7852, 0.3514], ["H", "2i", 0.0334, 0.8253, 0.527], ["H", "2i", 0.0651, 0.6895, 0.5356], ["H", "2i", 0.111, 0.4169, 0.5492], ["H", "2i", 0.1414, 0.0161, 0.3064], ["H", "2i", 0.2187, 0.6678, 0.1419], ["H", "2i", 0.2749, 0.5835, 0.9678], ["H", "2i", 0.3088, 0.006, 0.8922], ["H", "2i", 0.3847, 0.2231, 0.1363], ["H", "2i", 0.4048, 0.2105, 0.6181], ["H", "2i", 0.4366, 0.1461, 0.4267], ["H", "2i", 0.4477, 0.7921, 0.2602], ["H", "2i", 0.4968, 0.6213, 0.6875], ["O", "2i", 0.032, 0.2365, 0.5005], ["O", "2i", 0.0588, 0.7858, 0.2648], ["N", "2i", 0.1753, 0.906, 0.6014], ["N", "2i", 0.2128, 0.9842, 0.7421], ["N", "2i", 0.2584, 0.56, 0.5949], ["N", "2i", 0.3737, 0.3693, 0.6664], ["N", "2i", 0.444, 0.9428, 0.7054], ["N", "2i", 0.5014, 0.4322, 0.7141], ["F", "2i", 0.0228, 0.3687, 0.187], ["F", "2i", 0.4774, 0.1311, 0.9612]], "relaxed_in": "r²SCAN+rVV10", "starting_structure": "a measured one from the Crystallography Open Database"}, "ground_state": {"method": "r²SCAN+rVV10", "program": "our DFT code", "energy_above_hull_meV_per_atom": 290, "magnetic_order": "none"}, "notes_on_the_results": {"notes": ["The basins leave out 3% of the cell, where the density is under 0.001 electrons per bohr³.", "The remaining notes are on the crystal's structure and ground state.", "Its volume ends 6% smaller than in the measured structure from which it began. The calculation leaves out thermal and zero-point expansion."]}, "run_times": {"this_property": ["Our DFT code, r²SCAN+rVV10 single point with Bader charges (74 atoms, 72 k-points): 59 s on 16 vCPUs (Intel Xeon)."]}}